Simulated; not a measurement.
{"formula": "Ba2YInSe5", "space_group": "Cmc2_1", "property": "surface energy and band edges", "of": {"face": "(0 1 0)", "termination": "Se, with InSe at 1.05 Å beneath it as cut"}, "method": {"name": "r²SCAN+rVV10 on a slab, with HSE06 for the band edges that are marked so", "program": "dft", "known_error": "In our tests on ten faces, ionisation energies were on average 0.4 eV off in HSE06 and 0.8 in r²SCAN, and up to 1.1 and 1.7 too low (MgO), and seven faces' affinities 0.3 and 0.4 eV off on average, and up to 0.9 and 1.2; the surface energy is untested."}, "notes": ["The band edges are the crystal's own, and leave out the face's states in the gap.", "The cut isn't flat, but goes round some atoms.", "The cut breaks 10.5 Ba–Se (3.27 to 3.60 Å) bonds per nm², for the two new faces together.", "The slab is bare and stoichiometric. A learned potential (PET-OMat) chose its cut and starting positions, from which r²SCAN+rVV10 relaxed it, with its middle held. A reconstruction may have been missed.", "The remaining notes are on the crystal's structure and ground state.", "The gap in r²SCAN+rVV10 is typically 20 to 30% too narrow, by our tests."], "values": {"surface_energy_J_per_m2": 0.52, "ionisation_energy_eV": 6.03, "electron_affinity_eV": 4.45, "ionisation_energy_hse06_eV": 6.3, "electron_affinity_hse06_eV": 4.26, "gap_at_face_eV": 0.96, "filled_surface_states_above_valence_top_eV": 0.62, "tensile_surface_stress_averaged_over_directions_N_per_m": 0.4, "outer_atoms_move_out_from_slab_middle_A": {"Se": -0.04}}, "structure": {"cell": {"a": 4.27, "b": 18.811, "c": 13.322}, "sites": [["Ba", "4a", 0, 0.1172, 0], ["Ba", "4a", 0, 0.1325, 0.3679], ["Y", "4a", 0, 0.2107, 0.6639], ["In", "4a", 0, 0.4482, 0.2449], ["Se", "4a", 0, 0.05, 0.6314], ["Se", "4a", 0, 0.291, 0.0238], ["Se", "4a", 0, 0.3129, 0.3127], ["Se", "4a", 0, 0.3568, 0.6813], ["Se", "4a", 0, 0.4948, 0.9163]], "relaxed_in": "r²SCAN+rVV10", "starting_structure": "a measured one from the Crystallography Open Database", "slab": {"atoms": 54, "thickness_A": 28.2, "surface_cell": {"a": 4.27, "b": 13.32, "gamma": 90.0}}}, "ground_state": {"method": "r²SCAN+rVV10", "program": "dft", "energy_above_hull_meV_per_atom": 0, "magnetic_order": "none"}, "run_times": {"this_property": ["The learned potential PET-OMat, first guess at the structure, which DFT may not use (18 atoms): 11 s on 4 vCPUs (AMD EPYC).", "The learned potential PET-OMat, screening and relaxations of candidate slabs, 4 runs (at most 128 atoms): from 49 s (1 face) to 4.5 min (14 faces) on 16 vCPUs, summing to 8.3 min.", "r²SCAN+rVV10 relaxation in a fixed cell (36 atoms, 8 k-points, cell with vacuum, 8 steps): 2.4 min on 4 vCPUs (AMD EPYC).", "r²SCAN+rVV10 relaxation in a fixed cell, 5 runs (cell with vacuum): from 77 s (90 atoms, 2 k-points, 6 steps) to 5.6 min (144 atoms, 2 k-points, 7 steps) on 16 vCPUs, summing to 15 min.", "r²SCAN+rVV10 single point, 6 runs: from 46 s (18 atoms, 30 k-points) to 84 s (36 atoms, 10 k-points, cell with vacuum) on 4 vCPUs (Intel Xeon), summing to 6.3 min.", "r²SCAN+rVV10 single point, 13 runs: from 19 s (90 atoms, 1 k-point, cell with vacuum) to 4.5 min (90 atoms, 4 k-points, cell with vacuum) on 16 vCPUs, summing to 25 min.", "r²SCAN+rVV10 single point with band energies, 3 runs (cell with vacuum): from 96 s (54 atoms, 10 k-points, bands at 21 k-points) to 23 min (144 atoms, 4 k-points, bands at 9 k-points) on 16 vCPUs, summing to 31 min.", "r²SCAN+rVV10 single point with band energies, 2 runs (18 atoms, 20 k-points, bands at 1 k-point): 28 to 30 s each on 4 vCPUs (Intel Xeon).", "HSE06 single point (18 atoms, 20 k-points): 30 s on 32 vCPUs (Intel Xeon).", "HSE06 single point, 3 runs (cell with vacuum): from 2.5 min to 4.0 min (both of those: 90 atoms, 1 k-point) on 16 vCPUs, summing to 9.6 min.", "Together these used 25 vCPU-hours.", "These runs were for 5 cuts of its faces together."]}}